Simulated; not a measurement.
{"formula": "Sc4CP", "space_group": "C2/c", "property": "orbital make-up of the electronic states", "method": {"name": "r²SCAN, with Löwdin's projections of the states", "program": "our DFT code", "known_error": "In our tests on 61 crystals, our DFT code and VASP agreed within 0.05 eV on a centre and 1 point on a share nine times in ten, but another choice of orbitals often changes a share by 10 to 60% of itself, and typically moves a centre by 0.1 eV, or by 0.3 for an early metal's d and 0.7 for a metal's p."}, "notes": ["Our DFT code projects the states on free atoms' orbitals, made orthogonal by Löwdin's method, and our own script averages over energy, so counts and shares are approximate.", "A shell's centre is the mean energy of the middle 80% of its filled states, over all its element's atoms, and its marks are the means around their 10% and 90% points. Its count includes its share of the bonds, so a formally empty shell has one too.", "Energies are from the Fermi level, and states are counted down to −17 eV. A shell may have gaps between its marks, so its centre is a mean and needn't be a level. Weight in a distant band can pull a mark far out, and the centre too.", "Densities of states are of both spins, and are converged to about 5%, except beside narrow peaks and in dips. Those at the Fermi level are averaged over about 0.1 eV, so beside a steep edge they take in its tail.", "The rest of the states lies in shells that aren't named, such as most elements' outer s, or in no orbital, as between the atoms. Most metals' empty p shells aren't projected on, so their neighbours' counts and shares take in part of that weight.", "The d shell of Sc is wide enough to take in part of the neighbours' states, so its weight in the filled states and at the Fermi level can be too high."], "caution": "The crystal's structure or ground state is in some doubt; see the notes after the results.", "structure": {"cell": {"a": 7.173, "b": 13.393, "c": 5.941, "beta": 124.91}, "sites": [["Sc", "8f", 0.1934, 0.1911, 0.2163], ["Sc", "8f", 0.2259, 0.0537, 0.7187], ["C", "4e", 0, 0.0645, 0.25], ["P", "4e", 0, 0.5837, 0.25]], "relaxed_in": "r²SCAN", "starting_structure": "a calculated one from the Alexandria database"}, "values": {"filled_shells": {"Sc 3d": {"electrons_per_atom": 1.8, "centre_eV": -1.77, "lower_mark_eV": null, "upper_mark_eV": -0.2}, "C 2p": {"electrons_per_atom": 3.5, "centre_eV": -2.44, "lower_mark_eV": -3.8, "upper_mark_eV": -1.6}, "P 3p": {"electrons_per_atom": 4.1, "centre_eV": -3.29, "lower_mark_eV": -4.3, "upper_mark_eV": -1.8}}, "states_at_the_fermi_level_per_eV_per_atom": 0.56, "mean_states_per_eV_per_atom_in_ranges_from_the_fermi_level": {"−1.5 to 0 eV": 0.56, "−0.3 to 0 eV": 0.61, "0 to 0.3 eV": 0.68, "0 to 1.5 eV": 0.71}, "shares_at_the_fermi_level_percent": {"Sc 3d": 88, "C 2p": 2, "P 3p": 1, "the rest": 9}, "states_at_the_fermi_level_per_eV_per_atom_of_its_element": {"Sc 3d": 0.74, "C 2p": 0.062, "P 3p": 0.037}}, "ground_state": {"method": "r²SCAN", "program": "our DFT code", "energy_above_hull_meV_per_atom": 90, "magnetic_order": "ferromagnetic", "kind_of_order_is_decided_in_this_method": false}, "notes_on_the_results": {"notes": ["Part of Sc 3d lies far down, among the s bands, which pull its lower mark down to −6.0 eV, so that isn't given as a value.", "Within 1.5 eV of the Fermi level the density of states, per eV and atom and averaged over about 0.1 eV, is highest (1.05) at −0.55 eV. It stays above half of that from −0.88 to +0.47 eV. Within 1.5 eV of the Fermi level it is lowest (0.014) at the lower end of that range.", "The remaining notes are on the crystal's structure and ground state.", "The magnetic order is undecided, since the lowest states are too close to rank with confidence. DFT often gives a metal weak moments that the real one lacks, so this one's may not be real."]}, "run_times": {"this_property": ["Our DFT code, r²SCAN single point with density of states (12 atoms, 7×7×7 k-mesh, 13×13×13 k-mesh for the density of states, spin-polarised): 80 s on 16 vCPUs (AMD EPYC)."]}}